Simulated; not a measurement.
{"title": "The residual resistivity of amorphous Ru30Al45C25", "composition, at.%": {"Ru": 30.0, "Al": 45.0, "C": 25.0}, "series": ["The residual resistivity of amorphous Ru–Al–C with Ru:Al about 2:3", "The residual resistivity of amorphous Ru–Al–C with about 25 at.% C"], "method": "The Kubo–Greenwood formula, summed by our own script on the levels and velocities of plane-wave PAW DFT in VASP 6.6.1, in r²SCAN, PBEsol and LDA, all on structures that PBEsol relaxed at 520 eV on 2×2×2 k-points. Each method has one self-consistent run on each cell, on 8 other inequivalent k-points, at 400 eV, with a Gaussian smearing of 0.1 eV and the PBE PAW datasets C, Al and Ru. The runs have no spin, and no moments were tried. A periodic cell conducts perfectly by itself, so each one's conductivity, as a mean over directions, was summed with an added scattering rate η of 0.1 to 0.5 eV (a Lorentzian's half width), and fitted to 1/(ρ + aη) + cη. The result is the cells' mean ρ, and the extrapolation is our own. The atoms are at rest, so it leaves out phonons, as well as grain boundaries, surfaces, spin–orbit coupling and localisation beyond the cell.", "structures found by": "Three glasses of 140 atoms in a cube were quenched on the learned potential PET-MAD-XS, which has no spin, with every mass set to 40 u. Each random packing was held at 4200 K for 4 ps, cooled to 1260 K at a fixed volume, in 20 ps, and then further at zero pressure. The learned potential PET-MAD relaxed its atoms, and PBEsol then relaxed those and its volume. That is a far faster quench than any real one, and a deposited film may be less dense, differently ordered, partly crystalline or of several phases.", "our tests": "We haven't tested the size of the glass's cell, or the speed of its quench.", "lab check": "This method missed its lab check on glasses. r²SCAN (or PBEsol, for one with moments) was off by a factor of 1.5 on average, where our limit for passing is 1.35, against the measured resistivities of 14 amorphous alloys of transition metals with Si, Al or N. It was too low for 12 of them, and sevenfold too low for the richest in Si. It also put two of Ti with Si in the wrong order, among three pairs that differ only in composition. All were of two elements, only one had N, and none had Cu, Ru, Rh, Ir, B, C, O or two transition metals.", "doubts": ["Some of these results are doubtful; see the notes after them."], "results": {"r²SCAN": {"the residual resistivity, in µΩ·cm": 401, "the same from each cell alone, µΩ·cm": [459, 368, 375], "the same from η of 0.2 to 0.6 eV, µΩ·cm": 394, "states at the Fermi level, per eV and atom": 0.3}, "PBEsol": {"the residual resistivity, in µΩ·cm": 370, "the same from each cell alone, µΩ·cm": [418, 345, 346], "the same from η of 0.2 to 0.6 eV, µΩ·cm": 364, "states at the Fermi level, per eV and atom": 0.33}, "LDA": {"the residual resistivity, in µΩ·cm": 367, "the same from each cell alone, µΩ·cm": [415, 343, 343], "the same from η of 0.2 to 0.6 eV, µΩ·cm": 361, "states at the Fermi level, per eV and atom": 0.33}}, "the methods' range, as % of their mean": 9, "each element's rough share of the states at the Fermi level within the atoms' spheres, in r²SCAN, %": {"Ru": 83, "Al": 8, "C": 10}, "the relaxed cells, in PBEsol": {"density, g/cm³": 5.89, "shortest and typical distance from an atom of the first element to the nearest of the second, Å": {"C–C": [1.29, 1.89], "C–Ru": [1.88, 2.01], "C–Al": [1.91, 2.11], "Ru–Ru": [2.62, 2.8], "Ru–Al": [2.36, 2.47], "Al–Al": [2.49, 2.7]}}, "the first cell": {"vectors, Å": [[12.174, 0.0, 0.0], [0.0, 12.174, 0.0], [0.0, 0.0, 12.174]], "atoms, Å": [["C", 0.22, 2.1, 3.36], ["C", 10.43, 4.65, 1.1], ["C", 3.91, 11.8, 2.02], ["C", 1.61, 4.59, 3.25], ["C", 2.4, 8.45, 11.83], ["C", 10.63, 7.72, 12.02], ["C", 3.14, 2.72, 1.58], ["C", 7.44, 1.0, 12.09], ["C", 11.06, 8.57, 7.43], ["C", 11.57, 7.86, 11.0], ["C", 0.01, 1.52, 11.28], ["C", 8.15, 9.34, 2.25], ["C", 6.12, 9.74, 5.27], ["C", 11.47, 9.92, 4.65], ["C", 3.55, 2.54, 4.55], ["C", 2.69, 9.46, 3.22], ["C", 11.39, 11.0, 5.57], ["C", 8.57, 2.97, 9.56], ["C", 3.91, 6.91, 9.48], ["C", 11.65, 9.45, 2.14], ["C", 7.02, 0.48, 1.21], ["C", 4.78, 10.77, 11.88], ["C", 2.67, 5.21, 6.79], ["C", 10.13, 3.72, 4.81], ["C", 7.95, 8.01, 6.71], ["C", 9.31, 6.64, 9.08], ["C", 6.74, 4.18, 0.89], ["C", 3.69, 7.97, 6.11], ["C", 2.64, 8.13, 3.02], ["C", 4.12, 11.24, 0.81], ["C", 6.22, 1.16, 2.17], ["C", 7.6, 3.58, 10.23], ["C", 11.9, 2.36, 7.82], ["C", 11.51, 10.32, 3.28], ["C", 11.66, 4.51, 10.57], ["Al", 11.61, 1.12, 1.28], ["Al", 8.08, 3.99, 4.73], ["Al", 6.69, 0.2, 5.9], ["Al", 5.85, 3.39, 8.92], ["Al", 10.34, 2.13, 3.44], ["Al", 9.01, 1.05, 10.71], ["Al", 4.8, 6.03, 7.91], ["Al", 7.7, 2.76, 7.32], ["Al", 6.36, 2.72, 11.68], ["Al", 2.01, 8.39, 5.09], ["Al", 10.23, 11.25, 12.06], ["Al", 10.45, 6.05, 10.68], ["Al", 11.74, 0.25, 9.36], ["Al", 3.8, 8.73, 10.42], ["Al", 1.04, 10.94, 1.95], ["Al", 9.17, 8.76, 8.38], ["Al", 1.22, 7.4, 10.45], ["Al", 4.0, 3.26, 6.76], ["Al", 3.71, 0.81, 8.05], ["Al", 8.71, 9.46, 11.07], ["Al", 5.96, 8.15, 3.62], ["Al", 11.72, 9.79, 10.12], ["Al", 4.34, 6.29, 5.05], ["Al", 7.73, 6.25, 7.85], ["Al", 5.6, 6.75, 10.66], ["Al", 8.72, 3.5, 1.25], ["Al", 1.74, 11.41, 5.91], ["Al", 9.22, 8.65, 5.24], ["Al", 3.9, 1.16, 0.33], ["Al", 5.86, 2.61, 5.06], ["Al", 9.78, 11.29, 2.66], ["Al", 4.47, 4.15, 3.18], ["Al", 2.48, 10.47, 11.71], ["Al", 11.22, 7.27, 2.85], ["Al", 5.34, 11.47, 3.75], ["Al", 2.08, 10.59, 8.52], ["Al", 4.53, 8.25, 0.73], ["Al", 0.78, 5.96, 6.1], ["Al", 8.59, 0.29, 7.71], ["Al", 5.1, 5.37, 0.77], ["Al", 11.28, 0.67, 6.47], ["Al", 5.02, 10.69, 7.48], ["Al", 10.69, 3.91, 6.82], ["Al", 3.72, 3.86, 11.4], ["Al", 7.36, 7.99, 0.71], ["Al", 1.02, 8.12, 7.81], ["Al", 1.46, 2.01, 5.19], ["Al", 6.24, 8.5, 8.8], ["Al", 7.04, 5.58, 2.52], ["Al", 10.44, 6.03, 5.15], ["Al", 1.82, 1.34, 2.44], ["Al", 7.68, 5.12, 11.52], ["Al", 0.01, 5.25, 8.78], ["Al", 2.62, 3.22, 9.15], ["Al", 1.81, 7.28, 1.24], ["Al", 7.28, 10.79, 9.31], ["Al", 9.31, 11.43, 5.4], ["Al", 0.11, 3.74, 1.94], ["Al", 7.49, 6.6, 5.22], ["Al", 1.22, 4.76, 11.48], ["Al", 2.16, 0.65, 10.18], ["Al", 7.95, 0.85, 3.61], ["Al", 6.09, 0.13, 10.88], ["Ru", 11.03, 3.19, 12.0], ["Ru", 9.12, 1.09, 1.24], ["Ru", 9.73, 11.07, 9.44], ["Ru", 4.16, 11.09, 9.86], ["Ru", 0.2, 2.75, 9.71], ["Ru", 1.37, 6.51, 3.54], ["Ru", 9.97, 9.0, 1.22], ["Ru", 0.03, 4.15, 4.43], ["Ru", 3.26, 6.33, 11.5], ["Ru", 0.05, 0.07, 3.97], ["Ru", 2.49, 4.59, 1.5], ["Ru", 2.8, 11.3, 3.57], ["Ru", 2.65, 4.37, 4.97], ["Ru", 10.52, 6.62, 7.63], ["Ru", 6.28, 4.71, 6.56], ["Ru", 8.41, 7.55, 3.05], ["Ru", 1.71, 2.33, 12.17], ["Ru", 2.35, 6.03, 8.49], ["Ru", 11.97, 10.33, 7.51], ["Ru", 7.98, 7.2, 10.32], ["Ru", 6.09, 9.42, 11.25], ["Ru", 5.75, 8.01, 6.38], ["Ru", 4.36, 1.56, 2.8], ["Ru", 3.56, 8.57, 8.0], ["Ru", 9.94, 2.16, 8.52], ["Ru", 7.56, 10.36, 3.93], ["Ru", 9.95, 4.89, 3.02], ["Ru", 9.48, 6.34, 0.75], ["Ru", 6.74, 3.0, 2.76], ["Ru", 0.33, 9.18, 0.37], ["Ru", 7.52, 10.11, 6.89], ["Ru", 9.21, 1.8, 5.65], ["Ru", 1.26, 0.97, 7.67], ["Ru", 0.48, 11.82, 11.77], ["Ru", 6.14, 0.57, 8.32], ["Ru", 7.79, 10.81, 1.04], ["Ru", 1.22, 3.66, 7.23], ["Ru", 4.12, 6.7, 2.57], ["Ru", 11.79, 8.16, 5.61], ["Ru", 4.1, 0.84, 5.56], ["Ru", 4.07, 9.86, 5.47], ["Ru", 4.41, 1.88, 10.26]]}, "notes_on_the_results": {"doubts": ["Above about 300 µΩ·cm, localisation and the functionals' too small gaps matter, so the true value may be far higher.", "Up to 21 of a cell's light atoms ended within 1.6 Å of another, and so are bonded to each other.", "A relaxation stopped early, with forces of up to 0.28 eV/Å and pressures of up to 0.2 GPa."]}, "run_times": ["melting and quenching, on the learned potential PET-MAD-XS, 3 runs (140 atoms): 1,646 to 1,682 s each on 4 vCPUs (AMD EPYC).", "relaxations with the learned potential PET-MAD, and not DFT, 3 runs (140 atoms): 27 to 28 s each on 4 vCPUs (Intel Xeon).", "PBEsol relaxation, in VASP, 12 runs (140 atoms): 687 to 2,043 s each on 32 vCPUs (AMD EPYC, Intel Xeon).", "r²SCAN single point with optical matrix elements, in VASP, 3 runs (140 atoms): 672 to 951 s each on 32 vCPUs (AMD EPYC).", "PBEsol single point with optical matrix elements, in VASP, 3 runs (140 atoms): 431 to 450 s each on 32 vCPUs (AMD EPYC).", "LDA single point with optical matrix elements, in VASP, 3 runs (140 atoms): 474 to 572 s each on 32 vCPUs (AMD EPYC)."]}